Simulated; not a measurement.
{"formula": "NaOsF6", "space_group": "Fm-3m", "property": "refractive index and optical absorption", "method": {"name": "r²SCAN by independent particles, moved to HSE06's gap, without excitons, local fields, phonons or spin–orbit coupling", "program": "dft", "known_error": "We have no test on magnets, and in our tests on 54 other crystals with direct gaps over 1.2 eV, it missed the refractive index measured below the gap by 3% on average."}, "notes": ["In a magnet one shift for all transitions is crude, and those within an ion's own shell, which colour many such crystals, are missing. Its magnetic order, with its orbitals, has less symmetry than the given structure, and so adds to any difference between polarisations. Domains, or warmth, would average that part out. If p, d or f levels of Os form a band edge, spin–orbit coupling mixes them, which can brighten a weak or forbidden transition, though not one that parity forbids.", "Spin–orbit coupling, which is left out, may change the gap and this spectrum.", "The onsets share the error of HSE06's gap. In our one test on a magnet of a 4d or 5d metal HSE06's gap was about 2 eV wider than the measured one, and in 44 magnetic insulators of 3d metals it missed by 0.7 eV on average.", "The remaining notes are on the crystal's structure and ground state.", "With spin–orbit coupling a gap in r²SCAN is usually too narrow, so it needn't be nearer the real one than the gap without.", "The magnetic orders were compared without spin–orbit coupling, which is strong on Os, and can change which is lowest.", "r²SCAN can choose the wrong magnetic order, or give one to a crystal that really has none."], "caution": "Some of these results are doubtful; see the notes after them.", "values": {"refractive_index_at_long_wavelengths": 1.46, "electronic_permittivity": 2.14, "refractive_index_at_589_nm": 1.48, "abbe_number": 37, "onset_of_direct_absorption_at_1_per_μm_eV": 3.83, "onset_above_band_gap_eV": 0.17, "onset_of_direct_absorption_at_10_per_μm_eV": 3.87, "direct_absorption_at_589_nm_per_μm": 0, "efficiency_of_an_ideal_solar_cell_0.5_μm_thick_by_direct_absorption_percent": 0.2}, "structure": {"cell": {"a": 8.307}, "sites": [["Na", "4a", 0, 0, 0], ["Os", "4b", 0.5, 0.5, 0.5], ["F", "24e", 0.273, 0, 0]], "relaxed_in": "r²SCAN", "starting_structure": "a calculated one, made by putting other elements into a structure from the Materials Project or the Crystallography Open Database and relaxing it with the learned potential PET-OMat"}, "ground_state": {"method": "r²SCAN", "program": "dft", "energy_above_hull_meV_per_atom": 7, "magnetic_order": "antiferromagnetic"}, "notes_on_the_results": {"notes": ["Every transition is moved up by 1.55 eV, which makes the least direct gap 3.76 eV, as in HSE06. The band gap in HSE06 is 3.65 eV, and without phonons nothing is absorbed between the two.", "The transition across r²SCAN's least direct gap is forbidden or nearly so: its Kane energy 2|p|²/m is under 0.01 eV. No transition at that point up to 3.0 eV higher has a mean Kane energy of 1 eV.", "Up to 11 eV, the mean ε₂, smoothed by 0.1 eV, has peaks of 7.4 at 6.9 eV, 0.32 at 8.2 eV and 2.3 at 10.1 eV.", "The order of its spins splits polarisations that the given structure makes alike, so the spread of the onsets is unsure, and the birefringence may owe something to that order.", "The remaining notes are on the crystal's structure and ground state.", "The crystal lies 7 meV per atom above another structure of this formula, one built by analogy with a form of LiOsF₆, in space group R-3.", "Without a U, the gap in r²SCAN of a compound with moments on an open d shell can be several times too narrow."]}, "run_times": {"this_property": ["HSE06 single point with band energies (16 atoms, 32 k-points, bands at 1 k-point, spin-polarised): 17 s on 16 vCPUs (Intel Xeon).", "r²SCAN single point with independent-particle optics (16 atoms, 216 k-points, 135 bands, k·p interpolation between the k-points, spin-polarised): 30 s on 16 vCPUs (AMD EPYC).", "r²SCAN single point with independent-particle optics (16 atoms, 216 k-points, 1 k-point for the optics, 35 empty bands, spin-polarised): 26 s on 16 vCPUs (Intel Xeon).", "Together these used 19 vCPU-minutes."]}}